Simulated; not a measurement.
{"formula": "MnTa2O6", "space_group": "P-31m", "property": "band gap", "method": {"name": "HSE06, without phonons or spin–orbit coupling, but for the values that name the coupling", "program": "dft", "known_error": "In our tests on 44 magnetic insulators of 3d metals, HSE06 missed the measured gap, mostly an edge of absorption, by 0.7 eV on average, and was usually too wide."}, "notes": ["Whether the gap is direct is judged in the zone of the magnetic cell, which is twice as large as the crystal's primitive cell and folds its bands.", "Excitations within a partly filled d shell can absorb light far below this gap.", "That is with the moments along c, and is only an estimate, since a magnet's band edges may be other states in the two methods.", "The remaining notes are on the crystal's structure and ground state.", "r²SCAN+U can choose the wrong magnetic order, or give one to a crystal that really has none."], "values": {"band_gap_eV": 4.21, "gap_type": "direct", "least_direct_gap_eV": 4.21, "band_gap_with_spin_orbit_eV": 4.2, "sizes_of_the_largest_moments_within_atomic_spheres_μB": {"Mn": 4.36}}, "structure": {"cell": {"a": 5.224, "c": 4.606}, "sites": [["Mn", "1a", 0, 0, 0], ["Ta", "2d", "1/3", "2/3", 0.5], ["O", "6k", 0.3571, 0, 0.2702]], "relaxed_in": "r²SCAN+U (U = 1.7 eV on Mn)", "starting_structure": "a calculated one from the Alexandria database"}, "ground_state": {"method": "r²SCAN+U", "program": "dft", "energy_above_hull_meV_per_atom": 63, "band_gap_eV": 3.26, "band_gap_with_spin_orbit_eV": 3.25, "magnetic_order": "antiferromagnetic"}, "notes_on_the_results": {"notes": ["The gap with spin–orbit coupling is HSE06's, less the 0.01 eV that the coupling takes from the gap in r²SCAN+U on this structure.", "The remaining notes are on the crystal's structure and ground state.", "The crystal lies 63 meV per atom above another structure of this formula, a measured one (COD 8103683) in space group Pbcn."]}, "run_times": {"this_property": ["HSE06 single point with band energies (18 atoms, 32 k-points, bands at 1 k-point, spin-polarised): 33 s on 16 vCPUs (Intel Xeon)."]}}